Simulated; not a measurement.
{"formula": "Bi2Mo3O12", "space_group": "P2_1/c", "property": "point defect", "of": {"defect": "O vacancy", "site": ["O", "4e", 0.3035, 0.0289, 0.9111]}, "method": {"name": "HSE06 supercell at one k-point, with the atoms held where r²SCAN left them after a search in PBEsol, and corrected for its size", "program": "VASP 6.6.1, with our DFT code for the band gap and the permittivities, and pydefect 0.10.1 for the correction", "known_error": "Seven anion vacancies' levels were 0.5 eV from measured ones on average."}, "notes": ["Only the nearest neighbours are listed, so longer bonds may be left out.", "In such a compound of Bi and Mo, HSE06's gap may be too wide as well as too narrow, and the levels' depths err with it.", "The remaining notes are on the crystal's structure and ground state.", "With spin–orbit coupling a gap in r²SCAN is usually too narrow, so it needn't be nearer the real one than the gap without."], "caution": "Some of these results are doubtful; see the notes after them.", "structure": {"cell": {"a": 7.709, "b": 11.463, "c": 11.951, "beta": 114.61}, "sites": [["Bi", "4e", 0.09, 0.1294, 0.4181], ["Bi", "4e", 0.2634, 0.6329, 0.7562], ["Mo", "4e", 0.0435, 0.6139, 0.4191], ["Mo", "4e", 0.2601, 0.1321, 0.8006], ["Mo", "4e", 0.4241, 0.6501, 0.1073], ["O", "4e", 0.0444, 0.2087, 0.8007], ["O", "4e", 0.0606, 0.0542, 0.2394], ["O", "4e", 0.1276, 0.2108, 0.0783], ["O", "4e", 0.1345, 0.5493, 0.5777], ["O", "4e", 0.1564, 0.0584, 0.6603], ["O", "4e", 0.2219, 0.6962, 0.1489], ["O", "4e", 0.2319, 0.7043, 0.4328], ["O", "4e", 0.2962, 0.5606, 0.9791], ["O", "4e", 0.3035, 0.0289, 0.9111], ["O", "4e", 0.3754, 0.2069, 0.4284], ["O", "4e", 0.4568, 0.0503, 0.2799], ["O", "4e", 0.4881, 0.185, 0.7973]], "relaxed_in": "r²SCAN", "starting_structure": "a calculated one from the Materials Project"}, "values": {"host_band_gap_eV": 3.68, "stable_charges": [2, 1, 0], "further_charges_may_be_stable": true, "transition_levels": [{"charges": "+2/+1", "above_valence_band_eV": 2.33, "below_conduction_band_eV": 1.36}, {"charges": "+1/0", "above_valence_band_eV": null, "below_conduction_band_eV": null}]}, "ground_state": {"method": "r²SCAN", "program": "our DFT code", "energy_above_hull_meV_per_atom": 0, "magnetic_order": "none"}, "notes_on_the_results": {"notes": ["Charges from +2 to 0 were calculated, in a supercell of 136 atoms whose images lie 12.0 Å apart. There, at one mean-value k-point, away from Γ, VASP relaxed eight defect structures with PBEsol, and then, with r²SCAN, the best at each charge that the defect held. A relaxation stops, often at its first step in the second functional, once it is predicted to gain under 4 meV more in the first or 8 meV in the second, and that gain is counted. One that runs out of steps may have up to 50 meV left. The size correction (after Kumagai and Oba) uses a static permittivity of 18 to 37 by axis. Of three sites it is on the one that is lowest at a charge of +2, by 0.52 and 0.74 eV in PBEsol. Its other charges were started only there, and on another site its levels may differ. Of the twelve sites that O has, only three were calculated.", "VASP then ran HSE06 on three of the defect's structures and on the perfect cell, with the atoms held. Those are the states that were stable in r²SCAN or might become so, and the hybrid hasn't tested any other charge. The valence-band top is the perfect cell's highest level, moved by r²SCAN's step from its k-point to the true top, and the gap of 3.7 eV is HSE06's by our DFT code. These values leave out spin–orbit coupling, which narrows the ground state's gap by 0.17 eV.", "As the Fermi level rises through the gap, the defect's charge goes from +2 to +1, then 0. (+2/+1) lies 2.33 eV above the valence-band top and 1.36 eV below the conduction-band bottom. (+1/0) isn't settled: at a charge of 0, a further electron may well be held like the one before it, but this method can't show by how much. It isn't known whether the defect can turn negative.", "Counting from the valence-band top, the study from r²SCAN's energies, in the same gap, has (+2/+1) at 2.13 eV; (+1/0) not settled. That study's energy at a charge of +1 isn't plain r²SCAN's, whose self-interaction tends to spread a carrier. The trapped electron's energy is taken from its orbital, as calculated in the same structure without that carrier.", "At a charge of +2, one Mo atom nearby moves 1.0 Å away from the site, and then has 4 O at 1.71 to 1.86 Å, while one other Mo atom moves 0.5 Å. At a charge of +1, with one unpaired electron and 78% of the atoms' spin on one Mo, one Mo atom nearby moves 1.0 Å away from the site, and then has 4 O at 1.71 to 1.86 Å.", "At a charge of +2, HSE06 leaves a force of 1.3 eV/Å, net of any in the perfect cell, on an atom, so that state might gain up to some tenths of an eV by relaxing. With self-interaction taken out, the study in r²SCAN traps an electron 1.55 eV from the conduction-band bottom, at a charge of +1. Methods can differ by half an eV or more on such a carrier, even on one structure.", "Another form of this crystal is 1 meV per atom lower, so this one may be unstable to a distortion that this supercell can't hold.", "The remaining notes are on the crystal's structure and ground state.", "The ground state's band edges weren't searched for again with spin–orbit coupling, so its gap with that may be too wide.", "Without spin–orbit coupling, a wide gap in r²SCAN of an oxide of Bi is typically within about 10% of the measured edge of absorption."]}, "run_times": {"this_property": ["Our DFT code, r²SCAN single point (68 atoms, 12 k-points): 19 s on 16 vCPUs (AMD EPYC).", "Our DFT code, HSE06 single point with band energies (68 atoms, 6 k-points, bands at 3 k-points): 7.0 min on 32 vCPUs (AMD EPYC).", "Our DFT code, r²SCAN single point with band energies (68 atoms, 24 k-points, bands at 4 k-points): 31 s on 16 vCPUs (AMD EPYC).", "Our DFT code, r²SCAN DFPT Γ-point phonons, permittivity and Born charges with their ground state (68 atoms, 20 k-points, further k-points of its own for the field's response): 13 min on 16 vCPUs (AMD EPYC).", "pydefect, finite-size charge corrections, 15 runs: 1 to 4 s each on 4 vCPUs (AMD EPYC), summing to 42 s.", "Its runs, timed or not, include those on the perfect crystal, and the semilocal search for the defect's structures."]}}